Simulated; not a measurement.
{"subject": "A step of wet etching: the Si–O bond of Si(OH)₂F–OSi(OH)₃, attacked in water by water, helped by H₃PO₄, with 3 further water molecules", "context": "The cluster is a free molecule that stands for one site of SiO₂, with no lattice to hold it. The etchant is met in hot phosphoric acid. Clusters and etchants are crossed systematically, so this needn't be a workable etch, and one step's rate isn't a film's etch rate.", "cluster_smiles": "O[Si](O)(O)[O:2][Si:1](O)(O)F", "etchant_smiles": "[OH2:3].OP(O)(O)=O", "numbered_atoms": "1 is the centre, 2 leaves it, and 3 or an atom like it attacks. Protons on N, O, S and halogens are free to move, so the names are of the starting forms.", "total_charge": 0, "method": {"search": "A learned potential (OrbMol-v2), with a correction for the solvent that we fitted to DFT, searched at random for the complexes, intermediates and saddles, with protons passing directly or by way of the other molecules. It kept only paths on which the named etchant breaks the named bond, though a water may bind the centre too, and which leave the cluster's other bonds whole. So an attack by another of the molecules, on another bond or on a capping group may be faster. Most of that search ran on a quicker network that we taught to copy the potential, which then refined the lowest. All structures are closed shells, so no path by way of radicals, or of the solid's own electrons and holes, was searched.", "structures_and_vibrations": "B3LYP-D4 in PySCF, in a C-PCM continuum of water with SMD's radii (but at least 2 Å for metals), then converged the lowest candidates, followed each saddle downhill to both its ends by relaxations in short steps, and gave the vibrations, by differences of its forces. Its basis is def2-SVP on H to F, and def2-TZVP on heavier atoms without the main groups' f functions, with diffuse functions on N, chalcogens and halogens. Every structure, vibration and energy here is from DFT or beyond. ", "energies": "Final energies are single points by PySCF, in the def2-TZVPD basis with density fitting, in SMD's continuum of water at 25 °C, with SMD18's radii for Br and I and at least 2 Å for each metal. Elements past Kr have def2's scalar-relativistic core potentials, and there is no other relativity, no spin–orbit coupling and no counterpoise correction. The second continuum is C-PCM, with 1.2 times the van der Waals radii (1.32 Å for H, and at least 2.4 Å for metals) and no surface tensions. The values in a vacuum are on the same structures. There most ions with two or more negative charges don't bind their last electrons, which only the basis holds in. CCSD(T) is a composite estimate of its basis limit in a vacuum, with ωB97M-V's solvation energy added: Hartree–Fock in quadruple zeta, MP2's correlation extrapolated from triple and quadruple zeta (both by PySCF), and Psi4's DLPNO-CCSD(T) less its local MP2 in triple zeta, with its normal cut-offs, but for a tight one on pairs and looser ones on triples. The bases are jun-cc-pV(n+d)Z for H, B to F and Al to Cl, cc-pwCVnZ for the d block, and aug-cc-pwCVnZ less its highest diffuse shell for the heavier p block, with core potentials from Cu on. The d block's outer cores and the heavier p block's d shells are correlated, and other cores are frozen. On 14 small reactions of ours, the local approximation was 0.014 eV (0.6% of their mean size) from canonical CCSD(T) on average, and at most 0.04 eV (3%), and bound every complex a little too weakly.", "charges_and_bond_orders": "Charges, Wiberg's bond orders (both in intrinsic atomic orbitals) and frontier levels are ωB97M-V's in SMD. Atoms are numbered by their lines in that point's own structure, and angles are in degrees.", "free_energies": "A free energy adds to each method's energy the zero-point and thermal terms of a rigid rotor and harmonic oscillator, with Grimme's free-rotor entropy for soft modes, at 1 mol/L. Each state is the lowest arrangement that was found for it, with no symmetry number or entropy of conformers, so values are for one bond. Changes of conformer and of hydrogen bonds, the moves of protons away from an intermediate's centre or within the reactants' and products' complexes, and a metal's uptake of water are all taken to be fast.", "barriers_and_rates": "The barrier is the largest rise in free energy along the path, from the separate reactants, their complex, or any intermediate that is reached before that rise's top. B3LYP-D4, with estimated thermal terms, judges which minima off the path are so reached. But where such a minimum seemed deep enough to raise the barrier, and its way in lay within about 30 kJ/mol of that top, ωB97M-V at 25 °C settles it for all methods. Every method's barrier is along the path that is lowest by ωB97M-V, which needn't be its own lowest. Rates are Eyring's, with no tunnelling or recrossing. The continuum is that of pure water at 25 °C at every temperature, which is a rough stand-in for a hot or concentrated bath, and its own entropy is counted in the energy. Bringing molecules together costs a gas's entropy here, so a barrier from the separate reactants probably grows too fast with temperature, by roughly 15 kJ/mol in 100 K, and these rates give no reliable activation energy."}, "known_errors": "These calculations missed their check against measurements, in every method. On 31 measured rates of molecules in water, ωB97M-V's barriers are 13 kJ/mol (17%) off on average, which is over a hundredfold in rate. It orders 49 of 53 clearly different pairs of molecules' rates rightly, but its differences are about as far off as the measured ones are large. Against 19 etch rates of Si, Ge and their compounds, each taken as one site's barrier, it's 27 kJ/mol (30%) off, and orders only 16 of 21 clear pairs rightly, so it doesn't predict selectivities. Its 22 activation energies are 30 kJ/mol (51%) too low on average. No molecule tested an oxidation, fluoride's attack on Si, or any bond of Si or Ge but Si–O, and nothing tested HfO₂, ZrO₂, a low-k film or any III–V compound but AlN. For Si–O bonds, ωB97M-V's barriers are 13 kJ/mol (19%) too high on average for four methylsiloxanes with H₃O⁺ and OH⁻, but 30 (30%) too low against six etch rates of silica. Water's own path also runs in such a bath, so a barrier above water's doesn't mean that this etchant slows the step. In our own tests, three new searches in place of the one, with an earlier and less thorough way of following them up, moved 102 barriers by 4 kJ/mol (6%) on average, 13 of them by over 10, and by at most 26. Converging and vibrating the structures again in a triple-zeta basis on every atom moved 21 smaller cases' barriers by 1.2 kJ/mol (1.4%) on average, and by at most 4. The forces leave out the grid's response. Adding it, on a finer grid, moved 34 structures' free energies by 0.3 kJ/mol on average (0.4% of a typical barrier), and by at most 3.", "separate_reactants": {"about": "The zero of every level is the cluster alone at 1 mol/L, and the etchant together with its waters at 1 mol/L, each in the continuum.", "cluster": {"centre": "Si6", "centre's_charge": 2.04, "centre's_neighbours": [{"atoms": "Si6–O5", "group": "O(Si), which leaves", "length_ang": 1.609, "bond_order": 0.73, "charge": -1.03, "hydrogen_bonds_accepted": 0}, {"atoms": "Si6–O7", "group": "OH", "length_ang": 1.621, "bond_order": 0.78, "charge": -0.91, "hydrogen_bonds_accepted": 0, "angle_from_the_leaving_atom": 114}, {"atoms": "Si6–O8", "group": "OH", "length_ang": 1.618, "bond_order": 0.78, "charge": -0.91, "hydrogen_bonds_accepted": 0, "angle_from_the_leaving_atom": 109}, {"atoms": "Si6–F9", "group": "F", "length_ang": 1.608, "bond_order": 0.63, "charge": -0.58, "hydrogen_bonds_accepted": 0, "angle_from_the_leaving_atom": 106}], "highest_filled_eV": -11.588, "lowest_empty_eV": 0.46, "imaginary_modes_counted_as_real_per_cm": ["20i"]}, "etchant_with_its_waters": {"molecules": "H₃PO₄ + 4 H₂O", "highest_filled_eV": -11.133}}, "mechanism": "associative: the centre takes a new group, and the bond breaks afterwards", "lowest_path_found": [{"point": "the reactants' complex", "molecules": "Si₂H₅O₆F + H₂PO₄⁻ + H₃O⁺ + 3 H₂O", "free_energy_at_25_C_kJ_per_mol": {"r²SCAN-D4": 5.3, "LC-ωPBE-D3(BJ)": 18.9}, "centre": "Si6", "centre's_charge": 2.01, "centre's_neighbours": [{"atoms": "Si6–O5", "group": "O(Si), which leaves", "length_ang": 1.612, "bond_order": 0.72, "charge": -1.02, "hydrogen_bonds_accepted": 0}, {"atoms": "Si6–O7", "group": "OH", "length_ang": 1.635, "bond_order": 0.73, "charge": -0.9, "hydrogen_bonds_accepted": 1, "angle_from_the_leaving_atom": 110}, {"atoms": "Si6–O8", "group": "OH", "length_ang": 1.612, "bond_order": 0.81, "charge": -0.93, "hydrogen_bonds_accepted": 0, "angle_from_the_leaving_atom": 113}, {"atoms": "Si6–F9", "group": "F", "length_ang": 1.6, "bond_order": 0.64, "charge": -0.58, "hydrogen_bonds_accepted": 0, "angle_from_the_leaving_atom": 107}]}, {"point": "saddle 1", "what": "Between the two ends of its descents, Si6–O10 forms.", "unstable_mode_per_cm": "160i", "that_mode_mostly_changes": ["Si6–O10"], "free_energy_at_25_C_kJ_per_mol": {"r²SCAN-D4": 35.8, "LC-ωPBE-D3(BJ)": 47.5}, "centre": "Si6", "centre's_charge": 1.97, "centre's_neighbours": [{"atoms": "Si6–O5", "group": "O(Si), which leaves", "length_ang": 1.624, "bond_order": 0.71, "charge": -1.02, "hydrogen_bonds_accepted": 0}, {"atoms": "Si6–O7", "group": "OH", "length_ang": 1.632, "bond_order": 0.77, "charge": -0.9, "hydrogen_bonds_accepted": 0, "angle_from_the_leaving_atom": 118}, {"atoms": "Si6–O8", "group": "OH", "length_ang": 1.658, "bond_order": 0.7, "charge": -0.87, "hydrogen_bonds_accepted": 1, "angle_from_the_leaving_atom": 115}, {"atoms": "Si6–F9", "group": "F", "length_ang": 1.641, "bond_order": 0.57, "charge": -0.61, "hydrogen_bonds_accepted": 0, "angle_from_the_leaving_atom": 102}, {"atoms": "Si6–O10", "group": "OH₂", "length_ang": 2.316, "bond_order": 0.2, "charge": -0.75, "hydrogen_bonds_accepted": 0, "angle_from_the_leaving_atom": 81}]}, {"point": "intermediate 1", "what": "an adduct", "molecules": "Si₂H₇O₇F + H₂PO₄⁻ + H₃O⁺ + 2 H₂O", "free_energy_at_25_C_kJ_per_mol": {"r²SCAN-D4": 26.8, "LC-ωPBE-D3(BJ)": 36.6}, "centre": "Si6", "centre's_charge": 1.94, "centre's_neighbours": [{"atoms": "Si6–O5", "group": "O(Si), which leaves", "length_ang": 1.646, "bond_order": 0.68, "charge": -1.02, "hydrogen_bonds_accepted": 0}, {"atoms": "Si6–O7", "group": "OH", "length_ang": 1.654, "bond_order": 0.74, "charge": -0.91, "hydrogen_bonds_accepted": 0, "angle_from_the_leaving_atom": 121}, {"atoms": "Si6–O8", "group": "OH", "length_ang": 1.679, "bond_order": 0.67, "charge": -0.87, "hydrogen_bonds_accepted": 1, "angle_from_the_leaving_atom": 117}, {"atoms": "Si6–F9", "group": "F", "length_ang": 1.694, "bond_order": 0.52, "charge": -0.63, "hydrogen_bonds_accepted": 0, "angle_from_the_leaving_atom": 95}, {"atoms": "Si6–O10", "group": "OH₂", "length_ang": 1.911, "bond_order": 0.38, "charge": -0.7, "hydrogen_bonds_accepted": 0, "angle_from_the_leaving_atom": 86}]}, {"point": "saddle 2", "what": "Between the two ends of its descents, H26 moves from O11 to O5 and H29 moves from O16 to O15.", "unstable_mode_per_cm": "629i", "that_mode_mostly_changes": ["O5–H26", "O11–H26"], "free_energy_at_25_C_kJ_per_mol": {"r²SCAN-D4": 33.2, "LC-ωPBE-D3(BJ)": 44.0}, "note": "By ωB97M-V, with the thermal terms, it lies under a neighbouring minimum, and so is no barrier from that side.", "centre": "Si6", "centre's_charge": 1.93, "centre's_neighbours": [{"atoms": "Si6–O5", "group": "O(Si), which leaves", "length_ang": 1.859, "bond_order": 0.42, "charge": -0.94, "hydrogen_bonds_accepted": 1}, {"atoms": "Si6–O7", "group": "OH", "length_ang": 1.67, "bond_order": 0.69, "charge": -0.9, "hydrogen_bonds_accepted": 0, "angle_from_the_leaving_atom": 87}, {"atoms": "Si6–O8", "group": "OH", "length_ang": 1.663, "bond_order": 0.72, "charge": -0.92, "hydrogen_bonds_accepted": 0, "angle_from_the_leaving_atom": 90}, {"atoms": "Si6–F9", "group": "F", "length_ang": 1.695, "bond_order": 0.51, "charge": -0.65, "hydrogen_bonds_accepted": 0, "angle_from_the_leaving_atom": 178}, {"atoms": "Si6–O16", "group": "OH", "length_ang": 1.686, "bond_order": 0.65, "charge": -0.84, "hydrogen_bonds_accepted": 1, "angle_from_the_leaving_atom": 87}], "other_changing_bonds": [{"atoms": "O5–H26", "length_ang": 1.242, "bond_order": 0.37}, {"atoms": "O11–H26", "length_ang": 1.17, "bond_order": 0.45}, {"atoms": "O15–H29", "length_ang": 1.078, "bond_order": 0.57}, {"atoms": "O16–H29", "length_ang": 1.388, "bond_order": 0.26}], "other_imaginary_modes_counted_as_real_per_cm": ["24i"]}, {"point": "intermediate 2", "what": "an adduct", "molecules": "Si₂H₇O₇F + H₃PO₄ + 3 H₂O", "free_energy_at_25_C_kJ_per_mol": {"r²SCAN-D4": 39.0, "LC-ωPBE-D3(BJ)": 48.0}, "centre": "Si6", "centre's_charge": 1.94, "centre's_neighbours": [{"atoms": "Si6–O5", "group": "OH(Si), which leaves", "length_ang": 1.958, "bond_order": 0.35, "charge": -0.86, "hydrogen_bonds_accepted": 0}, {"atoms": "Si6–O7", "group": "OH", "length_ang": 1.676, "bond_order": 0.67, "charge": -0.86, "hydrogen_bonds_accepted": 1, "angle_from_the_leaving_atom": 85}, {"atoms": "Si6–O8", "group": "OH", "length_ang": 1.659, "bond_order": 0.71, "charge": -0.88, "hydrogen_bonds_accepted": 1, "angle_from_the_leaving_atom": 85}, {"atoms": "Si6–F9", "group": "F", "length_ang": 1.673, "bond_order": 0.54, "charge": -0.63, "hydrogen_bonds_accepted": 0, "angle_from_the_leaving_atom": 179}, {"atoms": "Si6–O10", "group": "OH", "length_ang": 1.659, "bond_order": 0.71, "charge": -0.88, "hydrogen_bonds_accepted": 1, "angle_from_the_leaving_atom": 88}]}, {"point": "saddle 3", "what": "Between the two ends of its descents, Si6–O5 breaks.", "unstable_mode_per_cm": "141i", "that_mode_mostly_changes": ["O5–Si6"], "free_energy_at_25_C_kJ_per_mol": {"r²SCAN-D4": 41.2, "LC-ωPBE-D3(BJ)": 50.9}, "note": "By ωB97M-V, with the thermal terms, it lies under a neighbouring minimum, and so is no barrier from that side.", "centre": "Si6", "centre's_charge": 1.97, "centre's_neighbours": [{"atoms": "Si6–O5", "group": "OH(Si), which leaves", "length_ang": 2.246, "bond_order": 0.21, "charge": -0.88, "hydrogen_bonds_accepted": 0}, {"atoms": "Si6–O7", "group": "OH", "length_ang": 1.657, "bond_order": 0.7, "charge": -0.86, "hydrogen_bonds_accepted": 1, "angle_from_the_leaving_atom": 81}, {"atoms": "Si6–O8", "group": "OH", "length_ang": 1.644, "bond_order": 0.73, "charge": -0.88, "hydrogen_bonds_accepted": 1, "angle_from_the_leaving_atom": 81}, {"atoms": "Si6–F9", "group": "F", "length_ang": 1.641, "bond_order": 0.58, "charge": -0.61, "hydrogen_bonds_accepted": 0, "angle_from_the_leaving_atom": 179}, {"atoms": "Si6–O10", "group": "OH", "length_ang": 1.641, "bond_order": 0.74, "charge": -0.88, "hydrogen_bonds_accepted": 1, "angle_from_the_leaving_atom": 83}]}, {"point": "the products' complex", "molecules": "SiH₄O₄ + SiH₃O₃F + H₃PO₄ + 3 H₂O", "free_energy_at_25_C_kJ_per_mol": {"r²SCAN-D4": 9.2, "LC-ωPBE-D3(BJ)": 21.9}, "centre": "Si6", "centre's_charge": 2.01, "centre's_neighbours": [{"atoms": "Si6–O5", "group": "OH(Si), which leaves", "length_ang": 3.747, "bond_order": 0, "charge": -0.9, "hydrogen_bonds_accepted": 1}, {"atoms": "Si6–O7", "group": "OH", "length_ang": 1.638, "bond_order": 0.72, "charge": -0.89, "hydrogen_bonds_accepted": 1}, {"atoms": "Si6–O8", "group": "OH", "length_ang": 1.617, "bond_order": 0.79, "charge": -0.93, "hydrogen_bonds_accepted": 0}, {"atoms": "Si6–F9", "group": "F", "length_ang": 1.606, "bond_order": 0.62, "charge": -0.59, "hydrogen_bonds_accepted": 0}, {"atoms": "Si6–O10", "group": "OH", "length_ang": 1.617, "bond_order": 0.79, "charge": -0.94, "hydrogen_bonds_accepted": 0}]}], "barrier": {"at_25_C_kJ_per_mol": {"ωB97M-V": 49.4, "LC-ωPBE-D3(BJ)": 50.9, "ωB97M-V in C-PCM": 53.8}, "range_over_the_methods_kJ_per_mol": 12.6, "that_range_as_percent_of_ωB97M-V's_barrier": 25, "by_ωB97M-V_it_runs": "from the separate reactants to intermediate 2", "its_parts_by_ωB97M-V_kJ_per_mol": {"energy_in_a_vacuum": -128.5, "the_continuum": 93.5, "zero_point_energy": 17.5, "thermal_enthalpy": -7.4, "minus_T_times_entropy": 74.3}, "the_same_rise_by_the_structures'_B3LYP-D4_kJ_per_mol": 46.0}, "rates": [{"celsius": 25, "barrier_by_ωB97M-V_kJ_per_mol": 49.4, "log10_of_the_rate_per_second_with_1_mol_per_L_of_etchant": {"ωB97M-V": 4.1, "PBE0-D3(BJ)": 4.6, "r²SCAN-D4": 5.6, "LC-ωPBE-D3(BJ)": 3.9, "ωB97M-V in C-PCM": 3.4}, "log10_of_the_dilute_rate_constant_from_the_separate_reactants_by_ωB97M-V_L_per_mol_s": 4.1}, {"celsius": 80, "barrier_by_ωB97M-V_kJ_per_mol": 63.0, "log10_of_the_rate_per_second_with_1_mol_per_L_of_etchant": {"ωB97M-V": 3.6, "PBE0-D3(BJ)": 4.0, "r²SCAN-D4": 4.8, "LC-ωPBE-D3(BJ)": 3.4, "ωB97M-V in C-PCM": 2.9}}, {"celsius": 160, "barrier_by_ωB97M-V_kJ_per_mol": 82.7, "log10_of_the_rate_per_second_with_1_mol_per_L_of_etchant": {"ωB97M-V": 3.0, "PBE0-D3(BJ)": 3.4, "r²SCAN-D4": 4.0, "LC-ωPBE-D3(BJ)": 2.8, "ωB97M-V in C-PCM": 2.4}}], "another_path": {"mechanism": "associative: the centre takes a new group, and the bond breaks afterwards", "points": ["the reactants' complex", "saddle 1", "intermediate 1", {"point": "saddle 4", "what": "Between the two ends of its descents, H29 moves from O7 to O15.", "unstable_mode_per_cm": "281i", "that_mode_mostly_changes": ["O15–H29", "O7–H29"], "free_energy_at_25_C_kJ_per_mol": {"ωB97M-V": 62.7, "r²SCAN-D4": 46.1, "LC-ωPBE-D3(BJ)": 57.7}, "centre": "Si6", "centre's_charge": 1.93, "centre's_neighbours": [{"atoms": "Si6–O5", "group": "O(Si), which leaves", "length_ang": 1.743, "bond_order": 0.53, "charge": -1.01, "hydrogen_bonds_accepted": 1}, {"atoms": "Si6–O7", "group": "OH₂", "length_ang": 1.743, "bond_order": 0.55, "charge": -0.74, "hydrogen_bonds_accepted": 0, "angle_from_the_leaving_atom": 88}, {"atoms": "Si6–O8", "group": "OH", "length_ang": 1.673, "bond_order": 0.7, "charge": -0.88, "hydrogen_bonds_accepted": 1, "angle_from_the_leaving_atom": 92}, {"atoms": "Si6–F9", "group": "F", "length_ang": 1.72, "bond_order": 0.5, "charge": -0.65, "hydrogen_bonds_accepted": 0, "angle_from_the_leaving_atom": 174}, {"atoms": "Si6–O10", "group": "OH", "length_ang": 1.664, "bond_order": 0.73, "charge": -0.92, "hydrogen_bonds_accepted": 0, "angle_from_the_leaving_atom": 91}], "other_changing_bonds": [{"atoms": "O7–H29", "length_ang": 1.152, "bond_order": 0.46}, {"atoms": "O15–H29", "length_ang": 1.259, "bond_order": 0.36}]}, {"point": "intermediate 3", "what": "an adduct", "molecules": "Si₂H₆O₇F⁻ + H₄PO₄⁺ + 3 H₂O", "free_energy_at_25_C_kJ_per_mol": {"ωB97M-V": 48.9, "r²SCAN-D4": 33.4, "LC-ωPBE-D3(BJ)": 44.5}, "centre": "Si6", "centre's_charge": 1.92, "centre's_neighbours": [{"atoms": "Si6–O5", "group": "O(Si), which leaves", "length_ang": 1.794, "bond_order": 0.49, "charge": -1.0, "hydrogen_bonds_accepted": 1}, {"atoms": "Si6–O7", "group": "OH", "length_ang": 1.702, "bond_order": 0.63, "charge": -0.84, "hydrogen_bonds_accepted": 1, "angle_from_the_leaving_atom": 88}, {"atoms": "Si6–O8", "group": "OH", "length_ang": 1.674, "bond_order": 0.7, "charge": -0.88, "hydrogen_bonds_accepted": 1, "angle_from_the_leaving_atom": 90}, {"atoms": "Si6–F9", "group": "F", "length_ang": 1.707, "bond_order": 0.51, "charge": -0.65, "hydrogen_bonds_accepted": 0, "angle_from_the_leaving_atom": 178}, {"atoms": "Si6–O10", "group": "OH", "length_ang": 1.679, "bond_order": 0.68, "charge": -0.89, "hydrogen_bonds_accepted": 1, "angle_from_the_leaving_atom": 91}]}, {"point": "saddle 5", "what": "Between the two ends of its descents, H26 moves from O11 to O5.", "unstable_mode_per_cm": "617i", "that_mode_mostly_changes": ["O5–H26", "O11–H26"], "free_energy_at_25_C_kJ_per_mol": {"ωB97M-V": 48.8, "r²SCAN-D4": 32.1, "LC-ωPBE-D3(BJ)": 44.2}, "note": "By ωB97M-V, with the thermal terms, it lies under a neighbouring minimum, and so is no barrier from that side.", "centre": "Si6", "centre's_charge": 1.93, "centre's_neighbours": [{"atoms": "Si6–O5", "group": "O(Si), which leaves", "length_ang": 1.854, "bond_order": 0.43, "charge": -0.93, "hydrogen_bonds_accepted": 1}, {"atoms": "Si6–O7", "group": "OH", "length_ang": 1.69, "bond_order": 0.65, "charge": -0.85, "hydrogen_bonds_accepted": 1, "angle_from_the_leaving_atom": 87}, {"atoms": "Si6–O8", "group": "OH", "length_ang": 1.667, "bond_order": 0.7, "charge": -0.88, "hydrogen_bonds_accepted": 1, "angle_from_the_leaving_atom": 88}, {"atoms": "Si6–F9", "group": "F", "length_ang": 1.693, "bond_order": 0.52, "charge": -0.64, "hydrogen_bonds_accepted": 0, "angle_from_the_leaving_atom": 178}, {"atoms": "Si6–O10", "group": "OH", "length_ang": 1.67, "bond_order": 0.69, "charge": -0.88, "hydrogen_bonds_accepted": 1, "angle_from_the_leaving_atom": 90}], "other_changing_bonds": [{"atoms": "O5–H26", "length_ang": 1.223, "bond_order": 0.39}, {"atoms": "O11–H26", "length_ang": 1.182, "bond_order": 0.43}]}, "intermediate 2", "saddle 3", "the products' complex"], "barrier_at_25_C_kJ_per_mol": {"ωB97M-V": 62.7, "PBE0-D3(BJ)": 53.4, "r²SCAN-D4": 46.1, "LC-ωPBE-D3(BJ)": 57.7, "ωB97M-V in C-PCM": 71.6}}, "net_reaction": {"about": "That bond's reaction with the neutral reagent, between separate molecules in the continuum with no explicit water, each at 1 mol/L but for water, which is pure. Against eight measured equilibria, ωB97M-V's net reactions are 28 kJ/mol (109%) too favourable for the four in which HF replaces a borate's OH, and 6 (47%) off on average for the rest.", "smiles": "O + O[Si](O)(O)O[Si](O)(O)F >> O[Si](O)(O)F + O[Si](O)(O)O", "free_energy_at_25_C_kJ_per_mol": {"ωB97M-V": 1.9, "r²SCAN-D4": 1.5, "LC-ωPBE-D3(BJ)": 3.6, "CCSD(T)": 3.9}}, "other_saddles_or_held_points": {"about": "These are the structures' own B3LYP-D4 energies, with no thermal terms, above the reactants' complex. None is on the paths above.", "list": [{"between": ["the products' complex", "intermediate 1"], "is_a_saddle": true, "energy_kJ_per_mol": 87.9, "changing_bonds_ang": ["O–Si 1.86", "O–H 1.25", "O–H 1.17", "O–H 1.08", "O–H 1.39"]}]}, "starts_in_the_search": 9934, "series": ["Si–OSi(OH)₃, with OH or F on the centre, in which what changes is the number of F groups on the centre", "M(OH)₂F–OM(OH)₃, in which what changes is the element M", "Si(OH)₂F–OSi(OH)₃ with each etchant"], "structures_ang": {"the separate cluster": ["O -1.373 -2.008 1.056", "Si -1.193 -0.834 -0.059", "O -0.459 -1.336 -1.431", "O -2.723 -0.322 -0.278", "O -0.245 0.373 0.488", "Si 1.176 1.127 0.499", "O 1.483 1.993 -0.837", "O 2.341 0.025 0.709", "F 1.125 2.130 1.755", "H -0.593 -2.498 1.358", "H -0.848 -2.066 -1.935", "H -2.898 0.391 -0.910", "H 0.929 2.752 -1.075", "H 3.277 0.275 0.660"], "the reactants' complex": ["O -0.541 -0.509 1.583", "Si 0.113 -1.795 0.808", "O -0.972 -3.015 0.636", "O 1.399 -2.287 1.652", "O 0.491 -1.419 -0.726", "Si 0.999 -0.526 -1.969", "O -0.093 0.648 -2.290", "O 2.501 0.028 -1.777", "F 1.007 -1.472 -3.259", "O 3.303 -0.443 1.843", "O 1.631 3.874 1.048", "P 1.190 2.380 0.705", "O 2.441 1.650 0.294", "O 0.681 1.849 2.119", "O 0.049 2.367 -0.288", "O -2.623 -0.009 -1.843", "O -2.257 1.180 0.391", "O -2.795 -2.503 -1.407", "H -1.303 -0.016 1.183", "H -1.388 -3.401 1.422", "H 2.137 -1.621 1.777", "H -0.069 1.394 -1.615", "H 2.600 0.678 -1.022", "H 3.009 0.344 1.320", "H 3.423 -0.114 2.746", "H 0.895 4.481 1.239", "H -2.165 -2.769 -0.697", "H 0.278 0.943 2.057", "H -2.683 -1.035 -1.675", "H -2.630 0.460 -0.932", "H -1.478 1.766 0.183", "H -2.910 1.718 0.864", "H -2.540 -3.019 -2.188", "H -1.699 0.191 -2.183"], "saddle 1": ["O 0.969 -3.419 -0.700", "Si 0.387 -1.908 -0.484", "O -1.234 -1.936 -0.704", "O 1.136 -0.916 -1.534", "O 0.697 -1.487 1.058", "Si 1.862 -1.125 2.131", "O 1.696 -1.692 3.652", "O 2.642 0.311 1.854", "F 3.064 -2.145 1.676", "O 0.238 0.351 2.872", "O 0.052 3.889 -0.545", "P 0.320 2.353 -0.202", "O 0.272 1.640 -1.537", "O 1.799 2.373 0.366", "O -0.634 1.849 0.851", "O -2.608 0.290 0.011", "O -1.950 -1.383 -3.359", "O -2.036 0.997 -2.411", "H 0.971 -3.805 -1.588", "H -1.780 -1.180 -0.368", "H 0.846 0.032 -1.577", "H 0.979 -1.321 4.186", "H 3.580 0.224 1.616", "H 0.580 0.992 3.515", "H -0.109 0.908 2.122", "H -0.014 4.470 0.232", "H -1.081 1.287 -2.144", "H 2.065 1.592 0.930", "H -3.435 0.361 0.511", "H -1.941 0.897 0.438", "H -1.700 -1.789 -2.498", "H -1.213 -1.575 -3.960", "H -2.454 0.771 -1.515", "H -1.966 0.092 -2.895"], "intermediate 1": ["O 0.818 -3.429 -0.703", "Si 0.286 -1.902 -0.470", "O -1.318 -2.000 -0.790", "O 1.082 -0.925 -1.506", "O 0.465 -1.374 1.057", "Si 1.622 -0.921 2.136", "O 1.613 -1.500 3.685", "O 2.568 0.403 1.719", "F 2.781 -2.029 1.589", "O 0.337 0.339 2.779", "O -0.164 3.890 -0.486", "P 0.248 2.386 -0.155", "O 0.240 1.666 -1.485", "O 1.721 2.528 0.403", "O -0.648 1.798 0.913", "O -2.651 0.252 0.002", "O -1.899 -1.351 -3.438", "O -2.041 0.990 -2.407", "H 1.769 -3.602 -0.646", "H -1.885 -1.273 -0.431", "H 0.833 0.034 -1.519", "H 2.238 -2.223 3.840", "H 3.431 0.164 1.344", "H 0.618 0.900 3.520", "H -0.071 0.946 2.067", "H -0.249 4.469 0.290", "H -1.096 1.292 -2.124", "H 2.056 1.733 0.920", "H -3.492 0.352 0.473", "H -1.985 0.839 0.453", "H -1.680 -1.788 -2.583", "H -1.133 -1.507 -4.012", "H -2.466 0.742 -1.520", "H -1.951 0.099 -2.915"], "saddle 2": ["O 2.872 -0.046 -1.126", "Si 1.584 -1.042 -1.363", "O 1.774 -1.798 -2.797", "O 1.594 -2.125 -0.157", "O 0.227 -0.102 -1.364", "Si -1.546 -0.596 -1.623", "O -0.965 -2.069 -2.152", "O -1.760 0.671 -2.679", "F -3.163 -1.066 -1.817", "O -4.221 -0.480 1.125", "O 0.411 2.126 -0.462", "P 0.274 2.248 1.052", "O 1.595 2.492 1.795", "O -0.542 3.543 1.418", "O -0.418 0.979 1.616", "O -1.778 -0.324 0.025", "O 3.278 0.690 1.542", "O 1.365 -1.114 2.342", "H 3.023 0.690 -1.740", "H 0.949 -2.209 -3.112", "H 1.480 -1.814 0.777", "H -1.647 -2.709 -2.400", "H -0.962 1.179 -2.883", "H -4.746 -1.249 0.851", "H -4.156 -0.558 2.090", "H 0.349 1.053 -0.925", "H 2.352 1.733 1.685", "H -1.417 3.620 0.996", "H -1.013 0.405 0.925", "H -2.703 -0.424 0.378", "H 2.789 -0.056 1.964", "H 3.272 0.464 0.583", "H 0.647 -0.449 2.311", "H 1.201 -1.664 3.124"], "intermediate 2": ["O -0.481 -2.105 -1.489", "Si -1.497 -0.823 -1.595", "O -3.058 -1.240 -1.519", "O -1.154 -0.071 -2.983", "O -1.209 0.207 -0.296", "Si -2.046 0.492 1.451", "O -1.149 -0.842 1.925", "O -3.482 0.280 0.649", "F -2.742 0.701 2.957", "O -1.293 1.970 1.503", "O 1.232 0.748 -0.221", "P 2.126 -0.143 0.602", "O 3.280 -0.802 -0.202", "O 1.318 -1.334 1.229", "O 2.857 0.643 1.734", "O 2.264 -1.784 -2.344", "O 1.149 2.132 2.982", "O 1.407 0.783 -2.990", "H -0.490 -2.649 -0.685", "H -3.536 -0.780 -0.789", "H -0.229 0.273 -3.110", "H -1.272 -1.094 2.854", "H -4.274 0.300 1.209", "H -0.957 2.338 0.673", "H 2.940 -1.254 -1.070", "H -0.205 0.482 -0.261", "H 2.107 -0.941 -2.823", "H 0.366 -1.149 1.512", "H 2.217 1.241 2.269", "H 1.360 -2.049 -2.067", "H 0.970 1.830 3.886", "H 0.284 2.079 2.516", "H 1.492 0.993 -2.033", "H 1.706 1.567 -3.475"], "saddle 3": ["O -0.487 -2.087 -1.470", "Si -1.476 -0.781 -1.632", "O -3.049 -1.174 -1.543", "O -1.139 -0.141 -3.084", "O -1.192 0.298 -0.404", "Si -2.141 0.483 1.623", "O -1.208 -0.862 1.887", "O -3.500 0.300 0.717", "F -2.811 0.603 3.116", "O -1.358 1.925 1.634", "O 1.316 0.828 -0.264", "P 2.155 -0.093 0.574", "O 3.305 -0.802 -0.197", "O 1.298 -1.262 1.186", "O 2.892 0.656 1.730", "O 2.261 -1.830 -2.312", "O 1.183 2.150 2.987", "O 1.439 0.724 -3.032", "H -0.475 -2.549 -0.617", "H -3.508 -0.736 -0.792", "H -0.218 0.203 -3.210", "H -1.315 -1.267 2.764", "H -4.339 0.292 1.204", "H -1.089 2.309 0.786", "H 2.958 -1.271 -1.049", "H -0.217 0.568 -0.336", "H 2.118 -0.996 -2.812", "H 0.348 -1.066 1.445", "H 2.259 1.254 2.267", "H 1.352 -2.070 -2.028", "H 1.045 1.889 3.911", "H 0.302 2.064 2.561", "H 1.522 0.956 -2.078", "H 1.770 1.484 -3.533"], "the products' complex": ["O 0.066 -2.193 -2.077", "Si -1.187 -1.219 -2.460", "O -2.461 -2.128 -2.908", "O -0.845 -0.226 -3.727", "O -1.584 -0.259 -1.197", "Si -1.461 -1.259 2.413", "O 0.173 -1.243 2.296", "O -2.108 -1.758 1.017", "F -1.895 -2.384 3.473", "O -2.029 0.138 2.996", "O 0.375 1.284 -0.247", "P 1.706 0.600 -0.182", "O 2.572 0.731 -1.456", "O 1.523 -0.967 0.021", "O 2.638 1.121 0.961", "O 1.411 0.952 3.261", "O 1.389 1.417 -3.578", "O -0.665 2.256 2.097", "H 0.674 -1.893 -1.370", "H -2.679 -2.927 -2.405", "H -0.796 -0.609 -4.617", "H 0.663 -0.545 2.807", "H -1.978 -1.193 0.215", "H -1.614 0.985 2.676", "H 0.690 1.608 3.102", "H -0.900 0.378 -0.845", "H 2.086 1.003 -2.337", "H 1.000 -1.189 0.849", "H 2.247 1.072 1.894", "H 1.815 1.160 4.117", "H 1.931 1.236 -4.362", "H 0.582 0.858 -3.679", "H -0.334 2.030 1.194", "H -1.007 3.161 2.056"], "saddle 4": ["O 0.127 -1.656 -1.508", "Si -1.258 -0.778 -1.333", "O -2.582 -1.729 -1.401", "O -1.314 0.244 -2.603", "O -1.202 0.011 0.094", "Si -2.200 0.293 1.495", "O -0.816 -0.117 2.472", "O -3.263 -0.922 1.055", "F -3.034 0.526 2.981", "O -2.422 1.881 1.053", "O 0.988 1.493 0.135", "P 2.143 0.706 0.889", "O 2.817 1.782 1.845", "O 3.150 0.163 -0.080", "O 1.494 -0.322 1.810", "O 2.275 -0.471 -2.355", "O 1.120 -2.828 0.634", "O 1.014 1.783 -2.703", "H 0.457 -2.167 -0.708", "H -3.105 -1.660 -0.568", "H -0.548 0.844 -2.749", "H -0.910 -0.017 3.433", "H -3.996 -1.075 1.669", "H -2.932 2.400 1.693", "H 1.447 -1.012 -2.109", "H 0.111 0.998 0.107", "H 3.437 2.390 1.406", "H 2.704 -0.241 -1.432", "H 0.287 -0.209 2.153", "H 1.902 0.413 -2.672", "H 0.474 -3.324 1.160", "H 1.307 -2.014 1.153", "H 1.237 2.555 -3.248", "H 1.090 2.060 -1.768"], "intermediate 3": ["O -0.470 -2.087 -1.507", "Si -1.501 -0.795 -1.534", "O -3.060 -1.274 -1.532", "O -1.179 -0.016 -2.923", "O -1.225 0.156 -0.229", "Si -1.996 0.463 1.362", "O -1.107 -0.850 1.979", "O -3.502 0.222 0.672", "F -2.687 0.711 2.903", "O -1.276 1.977 1.459", "O 1.218 0.755 -0.170", "P 2.100 -0.216 0.667", "O 3.216 -0.818 -0.196", "O 1.226 -1.368 1.214", "O 2.787 0.590 1.792", "O 2.234 -1.721 -2.303", "O 1.113 2.101 2.959", "O 1.430 0.794 -3.072", "H -0.447 -2.629 -0.703", "H -3.557 -0.845 -0.797", "H -0.255 0.305 -3.074", "H -1.231 -1.006 2.928", "H -4.245 0.269 1.292", "H -0.916 2.314 0.626", "H 2.847 -1.251 -1.109", "H 0.202 0.544 -0.214", "H 2.082 -0.881 -2.797", "H 0.260 -1.166 1.556", "H 2.129 1.212 2.314", "H 1.323 -1.991 -2.047", "H 0.917 1.819 3.866", "H 0.251 2.060 2.478", "H 1.573 1.147 -2.174", "H 1.747 1.475 -3.686"], "saddle 5": ["O -0.457 -2.112 -1.516", "Si -1.486 -0.827 -1.556", "O -3.042 -1.287 -1.506", "O -1.172 -0.047 -2.941", "O -1.181 0.149 -0.249", "Si -1.994 0.486 1.383", "O -1.124 -0.835 1.978", "O -3.468 0.261 0.637", "F -2.702 0.754 2.898", "O -1.254 1.982 1.442", "O 1.160 0.696 -0.169", "P 2.082 -0.211 0.648", "O 3.214 -0.825 -0.201", "O 1.267 -1.394 1.253", "O 2.795 0.602 1.760", "O 2.246 -1.728 -2.352", "O 1.133 2.132 2.957", "O 1.401 0.829 -3.006", "H -0.436 -2.663 -0.717", "H -3.531 -0.828 -0.783", "H -0.255 0.305 -3.080", "H -1.261 -1.010 2.922", "H -4.235 0.313 1.226", "H -0.887 2.314 0.610", "H 2.868 -1.249 -1.101", "H 0.005 0.448 -0.213", "H 2.088 -0.878 -2.821", "H 0.313 -1.197 1.569", "H 2.153 1.223 2.286", "H 1.340 -2.009 -2.094", "H 0.940 1.848 3.865", "H 0.272 2.087 2.480", "H 1.504 1.091 -2.069", "H 1.704 1.581 -3.537"]}, "run_times": ["search by a learned potential (OrbMol-v2) plus a model of solvation (34 atoms): 984 s on 32 vCPUs (AMD EPYC).", "convergence of saddles, with the descents to their ends, by B3LYP-D4 in C-PCM water, in PySCF, 7 runs (34 atoms): 1,072 to 2,083 s each on 16 vCPUs (AMD EPYC).", "relaxation of the lowest candidates by B3LYP-D4 in C-PCM water, in PySCF, 7 runs (34 atoms): 186 to 926 s each on 16 vCPUs (AMD EPYC, Intel Xeon).", "vibrations by B3LYP-D4 in C-PCM water, in PySCF, 22 runs (34 atoms): 635 to 1,370 s each on 32 vCPUs (AMD EPYC, Intel Xeon).", "def2-TZVPD single points in PySCF, in four functionals in SMD water, and in ωB97M-V also in C-PCM and a vacuum, 15 runs (34 atoms): 664 to 1,116 s each on 16 vCPUs (AMD EPYC, Intel Xeon).", "search by a learned potential (OrbMol-v2) plus a model of solvation, 3 runs (14 to 20 atoms): 110 to 636 s each on 16 vCPUs (AMD EPYC, Intel Xeon).", "relaxation of the lowest candidates by B3LYP-D4 in C-PCM water, in PySCF, 3 runs (14 to 20 atoms): 146 to 283 s each on 8 vCPUs (AMD EPYC).", "vibrations by B3LYP-D4 in C-PCM water, in PySCF, 3 runs (14 to 20 atoms): 184 to 352 s each on 16 vCPUs (AMD EPYC, Intel Xeon).", "def2-TZVPD single points in PySCF, in four functionals in SMD water, and in ωB97M-V also in C-PCM and a vacuum, 6 runs (3 to 20 atoms): 18 to 464 s each on 4 vCPUs (AMD EPYC, Intel Xeon).", "search by a learned potential (OrbMol-v2) plus a model of solvation, 3 runs (3 to 9 atoms): 10 to 208 s each on 4 vCPUs (AMD EPYC).", "relaxation of the lowest candidates by B3LYP-D4 in C-PCM water, in PySCF, 3 runs (3 to 9 atoms): 17 to 61 s each on 4 vCPUs (AMD EPYC).", "vibrations by B3LYP-D4 in C-PCM water, in PySCF, 3 runs (3 to 9 atoms): 7 to 67 s each on 4 vCPUs (AMD EPYC)."]}